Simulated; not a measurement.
{"title": "Infrared bands before and after a step. First ligand exchange, on hydroxylated monoclinic HfO₂(-111), with 2.3 terminal OH and 2.3 bridging OH per nm²: AlMe₃ monomer binds at O–H and loses Me as CH₄", "sort": "first ligand exchange", "process": "Steps of this sort occur in a precursor's half-cycle of atomic layer deposition. These molecules and this surface are one of many combinations that were calculated for comparison, and need not be a working process.", "equation": "O–H* + AlMe₃ → O–AlMe₂* + CH₄", "notation": "A star marks what is bound to the surface. Me is methyl. AlMe₃ arrives as a monomer.", "surface": "hydroxylated monoclinic HfO₂(-111), with 2.3 terminal OH and 2.3 bridging OH per nm²", "molecules": ["AlMe₃, trimethylaluminium (TMA)", "CH₄, methane"], "series": [{"series": "on several surfaces: AlMe₃ monomer binds at X–H and loses Me as CH₄", "what_changes": "the surface", "here": "hydroxylated monoclinic HfO₂(-111), with 2.3 terminal OH and 2.3 bridging OH per nm²"}, {"series": "on hydroxylated monoclinic HfO₂(-111), with 2.3 terminal OH and 2.3 bridging OH per nm²: MMe₃ binds at O–H and loses Me as CH₄", "what_changes": "the central atom M", "here": "Al (monomer)"}, {"series": "on hydroxylated monoclinic HfO₂(-111), with 2.3 terminal OH and 2.3 bridging OH per nm²: AlL₃ binds at O–H and loses L as HL", "what_changes": "the ligand L", "here": "Me (monomer)"}, {"series": "on hydroxylated monoclinic HfO₂(-111), with 2.3 terminal OH and 2.3 bridging OH per nm²: a precursor of Al binds at O–H and loses Me as CH₄", "what_changes": "the rest of the precursor", "here": "AlMe₃ monomer"}, {"series": "on hydroxylated monoclinic HfO₂(-111), with 2.3 terminal OH and 2.3 bridging OH per nm²: AlMe₃ monomer loses one Me after another, the first as it arrives from the gas", "what_changes": "the number of ligands already lost", "here": 0}], "method": {"structures": "The slab was cut from the bulk crystal, with 3 trilayers, of which the lowest is held. Water was split on it, at places that were sought with the learned potential PET-MAD and ranked in r²SCAN+rVV10. Its back has the same ending, which is held too. The cell has r²SCAN+rVV10's own lattice constants. A terminal OH can lean over to bridge two Hf at almost no change of energy, so an adsorbate can move it. On the like face of ZrO₂ every OH is bridging. A learned potential (or in a few steps a rule) proposed the step's product, and r²SCAN+rVV10 in our DFT code relaxed it and the surface before the step. Lower forms may exist. The periodic cell is 11.87 by 12.09 Å at 114°, with about 10 Å of vacuum along z. For this record each method relaxed all but the 45 held atoms again, in that same cell, by our quasi-Newton optimiser on VASP's forces, to 0.015 eV/Å unless a doubt says otherwise.", "dft": "Plane-wave PAW DFT in VASP 6.6.1, with a cutoff of 520 eV, the Γ point alone, Gaussian smearing of 0.01 eV, a dipole correction, and no spin unless a note says so. A value is r²SCAN+rVV10's unless it names another method.", "vibrations": "Each method's force constants are from central differences of its forces, at ±0.03 Å, or ±0.015 Å for an H on C, N, O, F or another H. Only the atoms whose positions are listed move: the added and the reacting groups, some other groups whose bond to H the step stretches, shortens or turns, and some of the atoms that hold them. The others are held in place, and atoms that a translation of the slab relates share their constants.", "bands": "A band gathers nearby modes with one assignment, and gives their summed intensity and their mean wavenumber, weighted by the intensities of r²SCAN+rVV10's modes. Another method's modes, and those with every moving H replaced by D, are matched by overlap, and left out where that is poor. Modes under 300 cm⁻¹ aren't given, nor the slab's own, nor most that are dark because like groups move out of phase. A band's coupling is the kinetic energy that the held neighbours would have as free masses, as a share of its own. It's stated from 4%, where the band is less sure, and the band is left out from 8%, or from 30% for a ligand's own motion. Some that are given still lie among the slab's own phonons, and would mix with them.", "assignments": "Our code makes the assignments, by each bond's share of the potential energy and the bends' kinetic energies. Shares are rough for bends, and for bonds in a ring or a bridge, so a name with a share under half is unsure too. “On” lists a group's bonded neighbours, and a dash says nothing of a bond's order. Symmetric and antisymmetric compare a bridge's bonds to like atoms, and otherwise the like bonds of the atom that is named first. A skeletal bend changes the directions of the named atom's bonds to heavy atoms. Its share is scaled down above 1100 cm⁻¹, where such motion is mostly recoil. A group is called hydrogen-bonded if its H points towards a C, N, O or F within 2.2 Å, and weakly so within 2.6 Å. Those limits are 2.3 and 2.9 Å for a heavier chalcogen or halogen, and 1.8 and 2.05 Å for a hydride. A force constant is the Cartesian one between the bond's two atoms, along the bond, and not a valence one.", "intensities": "An intensity is the usual double-harmonic one, per mole of cells, for only the named directions of the field. The normal one is from the slope of the whole cell's dipole, so it includes the slab's screening, and is that for a field in the vacuum. That slope is found from the forces in fields of ±0.1 V/Å in PBEsol, and otherwise from the displacements. The in-plane one sums both directions, from PBEsol's Born charges by perturbation theory, with no dipole correction. These are rough on so few k-points, and what their sum misses zero by is taken off the slab's own heavy atoms. ", "anharmonicity": "“With anharmonicity” is an estimate for stretches of H, which takes each bond as a Morse oscillator whose exponent is from DFT's forces at ±0.06 Å, with one exponent for all of a carbon's H. It's rough for hydrogen-bonded groups."}, "known_errors": ["Against 27 measured bands of groups on oxides and nitrides, mostly as powders or films, r²SCAN+rVV10's wavenumbers (with anharmonicity for stretches of H, and otherwise harmonic) are a median 1.5% off, or 27 cm⁻¹, with 11 too high. 25 are within 6%, and the worst is 9% off. Of 24 differences of 20 cm⁻¹ or more between like bands, 19 have the right sign, and their median error is 60%. 2 more measured bands couldn't be matched with a calculated one. 1 hadn't finished, and couldn't turn the verdict. That missed our marks, which were a median of 2.5%, nine in ten within 6%, four signs in five, and differences to 50%.", "Intensities weren't checked on surfaces. In 21 measured bands of 8 small gases, r²SCAN+rVV10's are a median 18% off, and lie between 0.7 and 1.6 times the measured ones, which are themselves unsure by 10 to 20%.", "The former's intensities of over 10 km/mol changed by a median of under 1% (at most 87%).", "The former's intensities of over 10 km/mol changed by a median 3% (at most 25%).", "Wavenumbers are unscaled, and are for this one structure at rest, with its periodic images moving in phase. Overtones, Fermi resonances, line widths, temperature, other conformers and sites, and coupling to groups that are held are all left out."], "before_the_step": {"moving_atoms": "HfH₂O₂", "modes_given": "7 of 15", "bands": [{"assignment": "O–H stretch of OH on Hf", "at": "O121", "modes": 1, "harmonic_per_cm": {"r²SCAN+rVV10": 3809, "rev-vdW-DF2": 3684, "PBEsol": 3704}, "with_anharmonicity_per_cm": 3623, "harmonic_with_D_per_cm": 2772, "bond_Å": {"r²SCAN+rVV10": 0.961, "rev-vdW-DF2": 0.972, "PBEsol": 0.972}, "force_constant_eV_per_Å2": 49.7}, {"assignment": "O–H stretch of hydrogen-bonded OH on two Hf", "at": "O115", "modes": 1, "harmonic_per_cm": {"r²SCAN+rVV10": 3112, "rev-vdW-DF2": 2949, "PBEsol": 2687}, "with_anharmonicity_per_cm": 2813, "harmonic_with_D_per_cm": 2270, "bond_Å": {"r²SCAN+rVV10": 0.997, "rev-vdW-DF2": 1.012, "PBEsol": 1.03}, "force_constant_eV_per_Å2": 34.0, "hydrogen_bond": "1.73 Å from H to O"}, {"assignment": "bend of OH on two Hf", "at": "O115", "modes": 1, "harmonic_per_cm": {"r²SCAN+rVV10": 1088, "rev-vdW-DF2": 1080, "PBEsol": 1147}, "harmonic_with_D_per_cm": 789, "normal_intensity_km_per_mol": {"r²SCAN+rVV10": 0.4, "rev-vdW-DF2": 0.2, "PBEsol": 0.0}}, {"assignment": "bend of OH on two Hf", "at": "O115", "modes": 1, "harmonic_per_cm": {"r²SCAN+rVV10": 943, "rev-vdW-DF2": 947, "PBEsol": 1022}, "harmonic_with_D_per_cm": 686}, {"assignment": "bend of OH on Hf", "at": "O121", "modes": 1, "harmonic_per_cm": {"r²SCAN+rVV10": 689, "rev-vdW-DF2": 679, "PBEsol": 685}, "normal_intensity_km_per_mol": {"r²SCAN+rVV10": 26, "rev-vdW-DF2": 23, "PBEsol": 18}, "in_plane_intensity_km_per_mol": {"PBEsol": 86}}, {"assignment": "Hf–O stretch of OH on Hf", "at": "O121", "share_percent": 75, "mixed_with": "torsion of OH on Hf (19%)", "modes": 1, "harmonic_per_cm": {"r²SCAN+rVV10": 536, "PBEsol": 508}, "normal_intensity_km_per_mol": {"r²SCAN+rVV10": 2.7, "PBEsol": 29}, "bond_Å": {"r²SCAN+rVV10": 2.037, "rev-vdW-DF2": 2.05, "PBEsol": 2.049}, "force_constant_eV_per_Å2": 12.6}, {"assignment": "torsion of OH on Hf", "at": "O121", "share_percent": 62, "mixed_with": "Hf–O stretch of OH on Hf (24%)", "modes": 1, "harmonic_per_cm": {"r²SCAN+rVV10": 533, "PBEsol": 537}, "normal_intensity_km_per_mol": {"r²SCAN+rVV10": 61, "PBEsol": 39}, "in_plane_intensity_km_per_mol": {"PBEsol": 45}}], "strongest_left_out_for_their_coupling": ["antisymmetric Hf–O stretch of OH on two Hf", "symmetric Hf–O stretch of OH on two Hf"], "agreement": "rev-vdW-DF2's wavenumbers lie a mean 2.1% below r²SCAN+rVV10's, and it agrees on the order of 1 of 1 pair of bands 20 to 200 cm⁻¹ apart. PBEsol's wavenumbers lie a mean 1.1% below r²SCAN+rVV10's, and it agrees on the order of 3 of 3 pairs of bands 20 to 200 cm⁻¹ apart.", "positions_Å": "Hf97 -3.62 9.28 13.55; O115 -5.19 6.40 14.84; H118 -4.68 7.15 15.24; O121 -3.91 8.69 15.47; H124 -3.13 8.65 16.02"}, "after_the_step": {"moving_atoms": "AlHf₃C₂H₇O₂", "modes_given": "24 of 45", "bands": [{"assignment": "O–H stretch of OH on Al and Hf", "at": "O121", "modes": 1, "harmonic_per_cm": {"r²SCAN+rVV10": 3749, "rev-vdW-DF2": 3618, "PBEsol": 3624}, "with_anharmonicity_per_cm": 3562, "harmonic_with_D_per_cm": 2728, "normal_intensity_km_per_mol": {"r²SCAN+rVV10": 1.6, "rev-vdW-DF2": 1.0, "PBEsol": 0.5}, "bond_Å": {"r²SCAN+rVV10": 0.965, "rev-vdW-DF2": 0.976, "PBEsol": 0.977}, "force_constant_eV_per_Å2": 47.7}, {"assignment": "antisymmetric C–H stretch of CH₃ on Al and Hf", "at": "C128", "modes": 1, "harmonic_per_cm": {"r²SCAN+rVV10": 3095, "rev-vdW-DF2": 3007, "PBEsol": 3044}, "with_anharmonicity_per_cm": 2966, "harmonic_with_D_per_cm": 2284, "normal_intensity_km_per_mol": {"r²SCAN+rVV10": 0.1, "rev-vdW-DF2": 0.1, "PBEsol": 0.2}, "in_plane_intensity_km_per_mol": {"PBEsol": 16}, "bond_Å": {"r²SCAN+rVV10": 1.094, "rev-vdW-DF2": 1.102, "PBEsol": 1.102}, "force_constant_eV_per_Å2": 30.4}, {"assignment": "antisymmetric C–H stretch of CH₃ on Al", "at": "C136", "modes": 2, "harmonic_per_cm": {"r²SCAN+rVV10": 3070, "rev-vdW-DF2": 2986, "PBEsol": 3018}, "range_per_cm": [3066, 3074], "with_anharmonicity_per_cm": 2942, "harmonic_with_D_per_cm": 2268, "normal_intensity_km_per_mol": {"r²SCAN+rVV10": 9.7, "rev-vdW-DF2": 8.5, "PBEsol": 4.6}, "in_plane_intensity_km_per_mol": {"PBEsol": 27}, "bond_Å": {"r²SCAN+rVV10": 1.096, "rev-vdW-DF2": 1.105, "PBEsol": 1.105}, "force_constant_eV_per_Å2": 29.5}, {"assignment": "C–H stretch of CH₃ on Al and Hf", "at": "C128", "modes": 1, "harmonic_per_cm": {"r²SCAN+rVV10": 3004, "rev-vdW-DF2": 2925, "PBEsol": 2946}, "with_anharmonicity_per_cm": 2875, "harmonic_with_D_per_cm": 2205, "normal_intensity_km_per_mol": {"r²SCAN+rVV10": 15, "rev-vdW-DF2": 13, "PBEsol": 9.1}, "in_plane_intensity_km_per_mol": {"PBEsol": 4.0}, "bond_Å": {"r²SCAN+rVV10": 1.101, "rev-vdW-DF2": 1.108, "PBEsol": 1.11}, "force_constant_eV_per_Å2": 28.9}, {"assignment": "symmetric C–H stretch of CH₃ on Al", "at": "C136", "modes": 1, "harmonic_per_cm": {"r²SCAN+rVV10": 2991, "rev-vdW-DF2": 2916, "PBEsol": 2936}, "with_anharmonicity_per_cm": 2863, "harmonic_with_D_per_cm": 2150, "normal_intensity_km_per_mol": {"r²SCAN+rVV10": 4.2, "rev-vdW-DF2": 4.6, "PBEsol": 4.2}, "in_plane_intensity_km_per_mol": {"PBEsol": 5.0}, "bond_Å": {"r²SCAN+rVV10": 1.097, "rev-vdW-DF2": 1.105, "PBEsol": 1.105}, "force_constant_eV_per_Å2": 29.5}, {"assignment": "C–H stretch of CH₃ on Al and Hf", "at": "C128", "modes": 1, "harmonic_per_cm": {"r²SCAN+rVV10": 2936, "rev-vdW-DF2": 2863, "PBEsol": 2879}, "with_anharmonicity_per_cm": 2807, "harmonic_with_D_per_cm": 2126, "normal_intensity_km_per_mol": {"r²SCAN+rVV10": 9.2, "rev-vdW-DF2": 9.7, "PBEsol": 5.8}, "in_plane_intensity_km_per_mol": {"PBEsol": 17}, "bond_Å": {"r²SCAN+rVV10": 1.105, "rev-vdW-DF2": 1.113, "PBEsol": 1.114}, "force_constant_eV_per_Å2": 27.6}, {"assignment": "antisymmetric deformation of CH₃ on Al and Hf", "at": "C128", "modes": 1, "harmonic_per_cm": {"r²SCAN+rVV10": 1456, "rev-vdW-DF2": 1415, "PBEsol": 1390}, "harmonic_with_D_per_cm": 1054, "normal_intensity_km_per_mol": {"r²SCAN+rVV10": 0.0, "rev-vdW-DF2": 0.0, "PBEsol": 0.0}, "in_plane_intensity_km_per_mol": {"PBEsol": 1.8}}, {"assignment": "antisymmetric deformation of CH₃ on Al", "at": "C136", "modes": 2, "harmonic_per_cm": {"r²SCAN+rVV10": 1439, "rev-vdW-DF2": 1402, "PBEsol": 1378}, "range_per_cm": [1436, 1443], "harmonic_with_D_per_cm": 1040, "normal_intensity_km_per_mol": {"r²SCAN+rVV10": 0.5, "rev-vdW-DF2": 0.5, "PBEsol": 0.5}, "in_plane_intensity_km_per_mol": {"PBEsol": 1.7}}, {"assignment": "antisymmetric deformation of CH₃ on Al and Hf", "at": "C128", "modes": 1, "harmonic_per_cm": {"r²SCAN+rVV10": 1398, "rev-vdW-DF2": 1360, "PBEsol": 1329}, "harmonic_with_D_per_cm": 1010, "normal_intensity_km_per_mol": {"r²SCAN+rVV10": 0.0, "rev-vdW-DF2": 0.0, "PBEsol": 0.0}, "in_plane_intensity_km_per_mol": {"PBEsol": 5.2}}, {"assignment": "umbrella of CH₃ on Al and Hf", "at": "C128", "modes": 1, "harmonic_per_cm": {"r²SCAN+rVV10": 1260, "rev-vdW-DF2": 1229, "PBEsol": 1209}, "harmonic_with_D_per_cm": 965, "normal_intensity_km_per_mol": {"r²SCAN+rVV10": 2.2, "rev-vdW-DF2": 1.7, "PBEsol": 2.3}, "in_plane_intensity_km_per_mol": {"PBEsol": 28}}, {"assignment": "umbrella of CH₃ on Al", "at": "C136", "modes": 1, "harmonic_per_cm": {"r²SCAN+rVV10": 1211, "rev-vdW-DF2": 1187, "PBEsol": 1160}, "harmonic_with_D_per_cm": 955, "normal_intensity_km_per_mol": {"r²SCAN+rVV10": 17, "rev-vdW-DF2": 13, "PBEsol": 17}, "in_plane_intensity_km_per_mol": {"PBEsol": 11}}, {"assignment": "bend of OH on Al and Hf", "at": "O121", "modes": 1, "harmonic_per_cm": {"r²SCAN+rVV10": 967, "rev-vdW-DF2": 947, "PBEsol": 925}, "harmonic_with_D_per_cm": 736}, {"assignment": "Al–O stretch of O on Al and two Hf", "at": "O115", "share_percent": 51, "mixed_with": "skeletal bend at Hf on C and six O (17%)", "modes": 1, "harmonic_per_cm": {"r²SCAN+rVV10": 803, "rev-vdW-DF2": 765, "PBEsol": 779}, "harmonic_with_D_per_cm": 807, "bond_Å": {"r²SCAN+rVV10": 1.768, "rev-vdW-DF2": 1.788, "PBEsol": 1.778}, "force_constant_eV_per_Å2": 13.8}, {"assignment": "rock of CH₃ on Al", "at": "C136", "share_percent": 36, "mixed_with": "rock of CH₃ on Al and Hf (32%)", "modes": 2, "harmonic_per_cm": {"r²SCAN+rVV10": 684, "rev-vdW-DF2": 672, "PBEsol": 664}, "harmonic_with_D_per_cm": 588}, {"assignment": "Al–C stretch of CH₃ on Al", "at": "C136", "share_percent": 36, "mixed_with": "skeletal bend at Al on two C and two O (22%); rock of CH₃ on Al (17%)", "modes": 1, "harmonic_per_cm": {"r²SCAN+rVV10": 672, "rev-vdW-DF2": 657, "PBEsol": 652}, "harmonic_with_D_per_cm": 626, "normal_intensity_km_per_mol": {"r²SCAN+rVV10": 1.7, "rev-vdW-DF2": 0.2, "PBEsol": 0.7}, "bond_Å": {"r²SCAN+rVV10": 1.953, "rev-vdW-DF2": 1.963, "PBEsol": 1.958}, "force_constant_eV_per_Å2": 12.3}, {"assignment": "Al–O stretch of OH on Al and Hf", "at": "O121", "share_percent": 50, "mixed_with": "bend of OH on Al and Hf (17%)", "modes": 1, "harmonic_per_cm": {"r²SCAN+rVV10": 601, "rev-vdW-DF2": 580, "PBEsol": 593}, "bond_Å": {"r²SCAN+rVV10": 1.844, "rev-vdW-DF2": 1.865, "PBEsol": 1.852}, "force_constant_eV_per_Å2": 8.9}, {"assignment": "rock of CH₃ on Al and Hf", "at": "C128", "share_percent": 53, "mixed_with": "rock of CH₃ on Al (17%)", "modes": 2, "harmonic_per_cm": {"r²SCAN+rVV10": 587, "rev-vdW-DF2": 576, "PBEsol": 572}, "range_per_cm": [586, 606]}, {"assignment": "bend of OH on Al and Hf", "at": "O121", "share_percent": 55, "mixed_with": "Al–C stretch of CH₃ on Al and Hf (29%)", "modes": 1, "harmonic_per_cm": {"r²SCAN+rVV10": 554, "rev-vdW-DF2": 539, "PBEsol": 541}}, {"assignment": "Al–C stretch of CH₃ on Al and Hf", "at": "C128", "share_percent": 42, "mixed_with": "Al–O stretch of OH on Al and Hf (19%)", "modes": 1, "harmonic_per_cm": {"r²SCAN+rVV10": 531, "rev-vdW-DF2": 515, "PBEsol": 512}, "normal_intensity_km_per_mol": {"r²SCAN+rVV10": 1.2, "rev-vdW-DF2": 0.5, "PBEsol": 1.9}, "bond_Å": {"r²SCAN+rVV10": 2.016, "rev-vdW-DF2": 2.021, "PBEsol": 2.023}, "force_constant_eV_per_Å2": 8.9}, {"assignment": "Hf–O stretch of OH on Al and Hf", "at": "O121", "share_percent": 77, "coupling_percent": 6, "modes": 1, "harmonic_per_cm": {"r²SCAN+rVV10": 409, "rev-vdW-DF2": 396, "PBEsol": 403}, "harmonic_with_D_per_cm": 385, "bond_Å": {"r²SCAN+rVV10": 2.17, "rev-vdW-DF2": 2.181, "PBEsol": 2.165}, "force_constant_eV_per_Å2": 5.7}], "strongest_left_out_for_their_coupling": ["antisymmetric Hf–O stretch of O on Al and two Hf", "skeletal bend at Al on two C and two O"], "agreement": "rev-vdW-DF2's wavenumbers lie a mean 2.7% below r²SCAN+rVV10's, and it agrees on the order of 36 of 36 pairs of bands 20 to 200 cm⁻¹ apart. PBEsol's wavenumbers lie a mean 2.9% below r²SCAN+rVV10's, and it agrees on the order of 36 of 36 pairs of bands 20 to 200 cm⁻¹ apart.", "positions_Å": "Hf92 7.72 5.36 13.25; Hf97 8.25 9.29 13.49; Hf108 5.01 7.14 13.88; O115 6.75 6.32 14.78; H118 8.88 8.77 15.99; O121 8.00 8.74 15.57; Al127 7.02 7.31 16.21; C128 5.11 7.77 16.66; H129 5.07 7.32 17.66; H130 4.20 7.34 16.19; H131 4.87 8.83 16.79; C136 8.07 6.54 17.66; H137 8.18 7.20 18.52; H138 7.62 5.61 18.03; H139 9.09 6.27 17.33"}, "difference_spectrum": {"about": "r²SCAN+rVV10's harmonic spectrum of the moving groups alone, after the step less before, for a field along the normal, with Gaussian lines 20 cm⁻¹ wide at half height. These are its largest peaks above 1150 cm⁻¹ that come from the bands given, each as the km/mol of one line of the same height. A band that only shifts makes a loss beside a gain, though one of the two can be too low or too weak to be listed. Gases aren't included. Nor are any groups that were held, whose intensities can change by as much or more, as an adsorbate screens or turns them.", "peaks": [{"per_cm": 3809, "mostly": "O–H stretch of OH on Hf"}, {"per_cm": 3749, "gain": 1.6, "mostly": "O–H stretch of OH on Al and Hf"}, {"per_cm": 3112, "mostly": "O–H stretch of hydrogen-bonded OH on two Hf"}, {"per_cm": 3068, "gain": 9.1, "mostly": "antisymmetric C–H stretch of CH₃ on Al"}, {"per_cm": 3003, "gain": 16, "mostly": "C–H stretch of CH₃ on Al and Hf"}, {"per_cm": 2936, "gain": 9.2, "mostly": "C–H stretch of CH₃ on Al and Hf"}, {"per_cm": 1260, "gain": 2.2, "mostly": "umbrella of CH₃ on Al and Hf"}, {"per_cm": 1211, "gain": 17, "mostly": "umbrella of CH₃ on Al"}], "held_groups": "By PBEsol's forces in fields of ±0.1 V/Å, and with each bond as a local mode, the held bonds' stretches' summed normal intensity goes from 104 to 82 km/mol for 4 O–H."}, "run_times": ["r²SCAN+rVV10 relaxation in VASP, after a rough warm-up in PBEsol, 3 runs (126 to 134 atoms): 1,582 to 7,788 s each on 32 vCPUs (AMD EPYC).", "r²SCAN+rVV10 force constants and dipole derivatives by finite differences in VASP, after a rough warm-up in PBEsol, 7 runs (126 to 134 atoms): 2,811 to 9,833 s each on 32 vCPUs (AMD EPYC).", "rev-vdW-DF2 relaxation in VASP, after a rough warm-up in PBEsol, 3 runs (126 to 134 atoms): 1,130 to 11,230 s each on 16 vCPUs (AMD EPYC).", "rev-vdW-DF2 force constants and dipole derivatives by finite differences in VASP, after a rough warm-up in PBEsol, 5 runs (126 to 134 atoms): 2,540 to 13,424 s each on 16 vCPUs (AMD EPYC).", "PBEsol relaxation in VASP, after a rough warm-up in PBEsol, 3 runs (126 to 134 atoms): 1,282 to 9,622 s each on 16 vCPUs (AMD EPYC).", "PBEsol force constants and dipole derivatives by finite differences in VASP, after a rough warm-up in PBEsol, 5 runs (126 to 134 atoms): 1,707 to 8,092 s each on 16 vCPUs (AMD EPYC).", "PBEsol Born charges by perturbation theory in VASP, after a rough warm-up in PBEsol, 2 runs (126 to 134 atoms): 9,318 to 9,593 s each on 16 vCPUs (AMD EPYC).", "PBEsol forces in two fields along the normal in VASP, after a rough warm-up in PBEsol, 2 runs (126 to 134 atoms): 695 to 1,206 s each on 16 vCPUs (AMD EPYC)."]}